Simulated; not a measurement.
{"formula": "DyPtBi", "space_group": "F-43m", "property": "a calculation that gave no result", "of": {"calculation": "the Boltzmann equation for a metal", "settings": {"spin-orbit": false, "functional": "r2SCAN"}}, "method": {"name": "An attempt at harmonic phonons and their coupling to the electrons by linear response in r²SCAN, without spin–orbit coupling, and then at the Boltzmann equation", "program": "our DFT code"}, "notes": ["The remaining notes are on the crystal's structure and ground state.", "Dy is calculated as trivalent, with its 4f electrons held in the core, so their moment and levels are left out. Its PAW file is pslibrary's, regenerated with an added f projector that was set by agreement with VASP.", "The ground state's values with spin–orbit coupling are our DFT code's without it, plus the changes that VASP finds in r²SCAN, since our DFT code can't add it with our PAW files that hold 4f electrons in the core."], "caution": "The crystal's structure or ground state is in some doubt; see the notes after the results.", "structure": {"cell": {"a": 6.686}, "sites": [["Dy", "4a", 0, 0, 0], ["Pt", "4c", 0.25, 0.25, 0.25], ["Bi", "4b", 0.5, 0.5, 0.5]], "relaxed_in": "r²SCAN", "starting_structure": "a calculated one from the Materials Project"}, "ground_state": {"method": "r²SCAN", "program": "our DFT code", "energy_above_hull_meV_per_atom": 0, "magnetic_order_without_4f_moments": "none"}, "notes_on_the_results": {"notes": ["No value is given. The calculation couldn't be completed. There were 2 runs, in which the phonons' mesh, the k-points and the Fermi surface's mesh stood for supercells of the following widths. At 14, 43 and 123 Å, the run couldn't be completed. At 19, 38 and 132 Å, the same happened.", "The remaining notes are on the crystal's structure and ground state.", "The ground state's bands, in r²SCAN, touch or overlap only slightly, and that functional can close a real gap."]}, "run_times": {"this_calculation": ["Our DFT code, r²SCAN single point (3 atoms, 5×5×5 k-mesh): 5 s on 4 vCPUs (Intel Xeon).", "Our DFT code, r²SCAN relaxation, 2 runs (3 atoms, 2 steps): 5 s (8×8×8 k-mesh) and 13 s (14×14×14 k-mesh) on 4 vCPUs.", "Our DFT code, r²SCAN DFPT electron–phonon coupling with its ground state, Boltzmann resistivity and Eliashberg equations, stopped by an error (3 atoms, 9×9×9 k-mesh, 3×3×3 q-mesh): 3.0 min on 32 vCPUs (AMD EPYC).", "Our DFT code, r²SCAN DFPT electron–phonon coupling with its ground state, Boltzmann resistivity and Eliashberg equations, stopped by an error (3 atoms, 8×8×8 k-mesh, 4×4×4 q-mesh): 25 min on 16 vCPUs (Intel Xeon).", "Together these used 8.3 vCPU-hours."]}}